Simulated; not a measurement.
{"formula": "MoO3", "space_group": "P6_3/m", "property": "point defect", "of": {"defect": "W on Mo's site"}, "method": {"name": "r²SCAN supercell at one k-point, searched from several starting structures in PBEsol, relaxed in VASP, given its energies by single points in our DFT code, corrected for its size, and set against HSE06's band edges", "program": "VASP 6.6.1 for the supercells' structures, with our DFT code for their energies, our DFT code for the band edges and the permittivity, and pydefect 0.10.1 for the correction", "known_error": "Twenty-nine levels of Ti to Cu, nearly all in tetrahedral semiconductors, were 0.2 eV from measured ones on average, but both in gaps of over 3.5 eV were 0.8 too high, and localised holes were up to 0.8 eV too deep; formation energies were 0.5 eV off for Schottky and Frenkel pairs, nearly all in halides, and a like calculation of neutral oxygen vacancies was 0.8 eV off; those tests had no 4d or 5d guest. All those tests but the oxygen vacancies' had VASP's energies for the supercells, and not our DFT code's. The cells weren't relaxed again in our DFT code, which would usually change the energies only slightly. A capture's relaxation and emission peak are more sensitive to that."}, "notes": ["Charges from +4 to −2 were calculated, in a supercell of 72 atoms whose images lie 10.7 Å apart. There, at one mean-value k-point, away from Γ, VASP relaxed 24 defect structures with PBEsol, and then, with r²SCAN, the best at each charge that the defect held. A relaxation stops, often at its first step in the second functional, once it is predicted to gain under 4 meV more in the first or 8 meV in the second, and that gain is counted. One that runs out of steps may have up to 50 meV left. The size correction (after Kumagai and Oba) uses a static permittivity of 7.7 to 15.1 by axis.", "Where W has a partly filled d or f shell, its levels are less sure, since r²SCAN misplaces such a shell.", "An electron that might trap itself beside it wasn't sought. Only the nearest neighbours are listed, so longer bonds may be left out. In such a compound of Mo, HSE06's gap may be too wide as well as too narrow, and the levels' depths err with it. The edges' error also passes into the formation energies of charged states, and of those with a shallow or localised carrier.", "Spin–orbit coupling is left out, though it is strong in the 5d shell of W, so any level or spin that involves that shell is less sure.", "The remaining notes are on the crystal's structure and ground state.", "In a wide-gap oxide of Ti, V, Nb, Ta, Mo or W, the gap in r²SCAN is typically 0 to 15% below the measured edge of absorption, by our tests."], "caution": "Some of these results are doubtful; see the notes after them.", "values": {"host_band_gap_eV": 4.32, "stable_charges": null, "transition_levels": [{"charges": "+3/+1", "above_valence_band_eV": null, "below_conduction_band_eV": null}, {"charges": "+1/0", "above_valence_band_eV": null, "below_conduction_band_eV": null}], "formation_energy_with_fermi_level_at_valence_band_top_eV": {"+3": null, "+2": null, "+1": -0.39, "0": 0.59}, "formation_energy_with_fermi_level_in_mid_gap_eV": 0.59, "growth_for_these_energies": {"chemical_potentials_from_elements_at_0_K_eV": {"W": -9.36, "Mo": -8.14}, "in_equilibrium_with": ["the phases into which the crystal would decompose, in its place", "solid Mo₉O₂₆ from the Materials Project", "solid WMoO₆ from our own calculations"]}, "unpaired_electrons": {"+3": null, "+1": 1, "0": 0}, "capture_of_a_carrier": {"charge_before": 1, "captures": "electron", "zero_phonon_line_eV": 3.34, "relaxation_energy_eV": 1.12, "mean_phonon_energy_meV": 62, "huang_rhys_factor": 18.0, "classical_barrier_to_nonradiative_capture_eV": 1.11, "emission_peak_if_radiative_eV": 2.22, "emission_width_at_300_K_eV": 0.68}}, "structure": {"cell": {"a": 10.745, "c": 3.692}, "sites": [["Mo", "6h", 0.1086, 0.461, 0.25], ["O", "6h", 0.0141, 0.2818, 0.25], ["O", "6h", 0.2153, 0.7155, 0.25], ["O", "6h", 0.5013, 0.422, 0.25]], "relaxed_in": "r²SCAN", "starting_structure": "a calculated one from the Open Quantum Materials Database"}, "ground_state": {"method": "r²SCAN", "program": "our DFT code", "energy_above_hull_meV_per_atom": 45, "magnetic_order": "none"}, "notes_on_the_results": {"notes": ["Aligned by the mean electrostatic potential, HSE06's valence-band top lies 0.74 eV below r²SCAN's, and its conduction-band bottom 0.42 eV above r²SCAN's, whose gap is 3.16 eV with the supercell's settings. Unless it is said below, a deep level stays put while those edges move, so its depth changes by that edge's shift.", "The formation energies and levels are from single points in our DFT code with r²SCAN, at the same k-point, on the structures that VASP relaxed: the perfect cell's and the defect's at charges of +4, +3, +2, +1 and 0, and also as the trapped hole distorts it. The elements' energies are our DFT code's too, as the chemical potentials are. The structures, the spins, the orbitals that decide which states count and the relaxation that follows a capture are VASP's. So are r²SCAN's own gap and band edges above, and the energy by which the perfect crystal traps a carrier, which therefore compares only roughly with the energies here.", "The level (+3/+1) isn't settled, since if the localised hole comes out too deep, it comes out too near the valence band. At the level (+1/0) the hole is localised on a pair of O that were 2.71 Å apart. Its energy is taken from the orbital that it empties, in the distorted cell with that orbital filled, since r²SCAN would spread it out, and moves with the valence-band top from r²SCAN to HSE06.", "At a charge of 0, it has 4 O at 1.70 to 1.96 Å, where Mo had 4 O at 1.67 to 1.96 Å. At a charge of +3, with one unpaired electron and 90% of the atoms' spin on two O, it has 6 O at 1.79 to 2.06 Å, where Mo had 4 O at 1.67 to 1.96 Å, and lies 0.6 Å off the site, and one O atom has moved 1.0 Å off its site, and two O have formed a bond of 1.37 Å. At a charge of +1 the defect has the localised hole. It is shared by two O, which close from 2.71 to 2.47 Å and hold 53% and 36% of its orbital.", "At a charge of +2 it or the atoms near it can rearrange, but the best such structure that was found didn't come out stable: it has 6 O at 1.85 to 2.02 Å, where Mo had 4 O at 1.67 to 1.96 Å, and lies 0.5 Å off the site, and one O atom has moved 1.3 Å off its site, and two O have formed a bond of 1.51 Å.", "By these energies the crystal can't form from O₂ at 1000 K and 1 bar (−1.10 eV for O), so, of the growths that its competing phases allow, the one that needs the least of that gas is taken, whether or not it is the best. These energies put the crystal 11 meV per atom above its competing phases of other formulas, which is within the functional's error, so it is taken as level with them, which narrows the chemical potentials' range or fixes them.", "At a charge of +1 the defect can capture an electron from the conduction-band bottom, which frees 3.34 eV. The atoms then move, by 3.1 amu^½ Å in mass-weighted distance, and give 1.12 eV to phonons, so the emission peaks at 2.22 eV. Of that relaxation, 0.30 eV is the correction for the cell's size, mostly for the ions' polarisation beyond it. The motion and its forces are only those within the cell. By the forces that set off that motion, the phonons' mean energy is 62 meV, and so the Huang–Rhys factor is 18. That makes the band 0.62 eV wide at half its height in the cold, and 0.68 eV at 300 K. The two states' parabolas cross 1.1 eV up, which is the classical barrier to capture without light. Any error in HSE06's gap passes into these energies. Stiff modes rule the phonons' mean energy, so the Huang–Rhys factor is a lower bound. This isn't the light of a transition within W's own d or f shells, which wasn't calculated. The electron is taken from its band's edge, though by this method it first traps itself in this crystal, by 0.50 eV, which would lower the zero-phonon line by as much. In our tests in GaN, this method's emission peaks were 0.15 to 0.9 eV too low.", "By this method a hole also traps itself in the perfect crystal, by 0.67 eV, so no more than the rest of its depth binds it to the defect.", "With the Fermi level near enough to the valence-band top its energy is below zero, so it would form until it had pushed the Fermi level back.", "With two or more holes, this defect may have a lower structure than the search found, since the atoms around it can then bond or move in more ways than were tried. So the values that this is likeliest to change aren't given, and the others are for the structures that were found.", "The remaining notes are on the crystal's structure and ground state.", "The crystal lies 45 meV per atom above another structure of this formula, one from the Materials Project in space group P2_1/c.", "Another structure of this formula, a measured one (COD 9014987) in space group Pnma, lies 17 meV per atom below the crystal."]}, "run_times": {"this_property": ["Our DFT code, r²SCAN single point (24 atoms, 54 k-points): 16 s on 4 vCPUs (Intel Xeon).", "Our DFT code, HSE06 single point with band energies, 2 runs (24 atoms, 20 k-points): 56 s (bands at 1 k-point) and 1.8 min (bands at 2 k-points) on 16 vCPUs (Intel Xeon).", "Our DFT code, r²SCAN single point with band energies (24 atoms, 72 k-points, bands at 4 k-points): 12 s on 4 vCPUs (Intel Xeon).", "Our DFT code, r²SCAN DFPT Γ-point phonons, permittivity and Born charges with their ground state (24 atoms, 54 k-points, further k-points of its own for the field's response): 58 s on 16 vCPUs (AMD EPYC).", "pydefect, finite-size charge corrections, 33 runs: 2 to 5 s each on 4 vCPUs, summing to 87 s.", "Our DFT code, r²SCAN single point, 7 runs (72 atoms, 1 k-point): from 61 s to 99 s (charged cell) on 4 vCPUs (Intel Xeon), summing to 8.3 min.", "Our DFT code, r²SCAN single point with band energies (24 atoms, 72 k-points, bands at 13 k-points): 74 s on 4 vCPUs (Intel Xeon).", "Its runs, timed or not, include those on the perfect crystal, and any on an element, but not those behind its hull of competing phases."]}}